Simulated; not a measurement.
{"formula": "Ce2Zn17", "space_group": "P6_3/mmc", "property": "orbital make-up of the electronic states", "method": {"name": "r²SCAN, with Löwdin's projections of the states", "program": "our DFT code", "known_error": "In our tests on 61 crystals, our DFT code and VASP agreed within 0.05 eV on a centre and 1 point on a share nine times in ten, but another choice of orbitals often changes a share by 10 to 60% of itself, and typically moves a centre by 0.1 eV, or by 0.3 for an early metal's d and 0.7 for a metal's p."}, "notes": ["Our DFT code projects the states on free atoms' orbitals, made orthogonal by Löwdin's method, and our own script averages over energy, so counts and shares are approximate.", "A shell's centre is the mean energy of the middle 80% of its filled states, over all its element's atoms, and its marks are the means around their 10% and 90% points. Its count includes its share of the bonds, so a formally empty shell has one too.", "In our tests against measurement (in arXiv:1505.05245 and arXiv:2007.11150), r²SCAN put the d states of Zn and Cd 1.6 to 3.2 eV too high.", "Energies are from the Fermi level, and states are counted down to −12 eV, or −17 for Ce 5d and Zn 3d. A shell may have gaps between its marks, so its centre is a mean and needn't be a level. Weight in a distant band can pull a mark far out, and the centre too.", "Densities of states are of both spins, and are converged to about 5%, except beside narrow peaks and in dips. Those at the Fermi level are averaged over about 0.1 eV, so beside a steep edge they take in its tail.", "The d shell of Ce is wide enough to take in part of the neighbours' states, so its weight in the filled states and at the Fermi level can be too high.", "These states are calculated without spin–orbit coupling, which would split Ce 4f.", "The remaining notes are on the crystal's structure and ground state.", "r²SCAN leaves the 4f electron of trivalent Ce at the Fermi level, which can make an insulator a metal. A partly filled 4f shell has several states in r²SCAN, and a calculation can end in one that is up to 0.1 eV per atom above the lowest.", "r²SCAN can give a metal moments that are too large, or that the real one lacks, and can choose the wrong order."], "caution": "Some of these results are doubtful; see the notes after them.", "structure": {"cell": {"a": 8.944, "c": 8.73}, "sites": [["Ce", "2b", 0, 0, 0.25], ["Ce", "2c", "1/3", "2/3", 0.25], ["Zn", "4f", "1/3", "2/3", 0.6032], ["Zn", "6g", 0.5, 0, 0], ["Zn", "12j", 0.3728, 0.0429, 0.25], ["Zn", "12k", 0.1625, 0.325, 0.0186]], "relaxed_in": "r²SCAN", "starting_structure": "a calculated one from the Materials Project"}, "values": {"filled_shells": {"Ce 5d": {"electrons_per_atom": 3.4, "centre_eV": -2.1, "lower_mark_eV": -6.6, "upper_mark_eV": -0.4}, "Ce 4f": {"electrons_per_atom": 1.1, "centre_eV": -0.29, "lower_mark_eV": -1.3, "upper_mark_eV": -0.1}, "Zn 3d": {"electrons_per_atom": 10.0, "centre_eV": -7.66, "lower_mark_eV": -8.4, "upper_mark_eV": -7.1}}, "states_at_the_fermi_level_per_eV_per_atom": 0.34, "mean_states_per_eV_per_atom_in_ranges_from_the_fermi_level": {"−1.5 to 0 eV": 0.43, "−0.3 to 0 eV": 0.53, "0 to 0.3 eV": 0.24, "0 to 1.5 eV": 0.66}, "shares_at_the_fermi_level_percent": {"Ce 4f": 31, "Ce 5d": 22, "Zn 3d": 2, "the rest": 45}, "states_at_the_fermi_level_per_eV_per_atom_of_its_element": {"Ce 5d": 0.71, "Ce 4f": 1.01, "Zn 3d": 0.006}}, "ground_state": {"method": "r²SCAN", "program": "our DFT code", "energy_above_hull_meV_per_atom": 0, "magnetic_order": "antiferromagnetic", "kind_of_order_is_decided_in_this_method": false}, "notes_on_the_results": {"notes": ["Within 1.5 eV of the Fermi level the density of states, per eV and atom and averaged over about 0.1 eV, is highest (1.81) at the upper end of that range. Within 1.5 eV of the Fermi level it is lowest (0.22) at +0.20 eV.", "The rest of the states lies in shells that aren't named, such as most elements' outer s, or in no orbital, as between the atoms. At the Fermi level it is so large that the named shells are a poor description. Most metals' empty p shells aren't projected on, so their neighbours' counts and shares take in part of that weight.", "The remaining notes are on the crystal's structure and ground state.", "The magnetic order is undecided, since the states that were compared may fill their orbitals differently.", "Relaxing the crystal in its magnetic order failed or led to another order, so its structure is not its own minimum."]}, "run_times": {"this_property": ["Our DFT code, r²SCAN single point with density of states, with its SCF unconverged, 2 runs (76 atoms, 9×9×9 k-mesh for the density of states, spin-polarised): 46 min (7×7×7 k-mesh) and 2.1 h (5×5×5 k-mesh) on 32 vCPUs.", "Our DFT code, r²SCAN single point with density of states, out of memory, 2 runs (76 atoms, 9×9×9 k-mesh for the density of states, spin-polarised): 4 s (7×7×7 k-mesh) and 14 s (5×5×5 k-mesh) on 32 vCPUs (Intel Xeon).", "Our DFT code, r²SCAN single point with density of states, 2 runs (76 atoms, 9×9×9 k-mesh for the density of states, spin-polarised): 3.8 h (7×7×7 k-mesh) and 5.5 h (5×5×5 k-mesh) on 32 vCPUs (Intel Xeon).", "Together these used 390 vCPU-hours."]}}